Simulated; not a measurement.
{"formula": "Ca3NiPd6Pt2", "space_group": "R-3m", "property": "relaxed structure and formation energy", "method": {"name": "r²SCAN", "program": "dft", "known_error": "On magnetic metals in our tests, it missed measured formation enthalpies by 0.08 eV per atom and volumes by 2% on average. Its competing phases and elements may have used any of our builds. Put on one zero, their energies agreed within 0.13 meV per atom in nine of ten, but about one magnetic run in fifty ended in another state."}, "notes": ["A learned potential took the relaxation's first steps, and DFT finished it. No distortion of lower symmetry was looked for, except any that an order of spins or orbitals brings, so the crystal may be unstable against one.", "The values with spin–orbit coupling rest on a further run, with no atom moved and the spins started along c. All the others leave it out.", "The hull is built from a list of measured and predicted phases of these elements, in the same method. Most of those were relaxed by a learned potential and then loosely by DFT, which in a few left the potential's cell as it was.", "In our tests the cohesive energies of 22 transition metals missed by 0.4 eV per atom on average, and a compound carries its elements' errors in proportion.", "The states at the Fermi level are averaged over about 0.1 eV.", "A label such as Ca1 counts that element's sites, in the structure's order.", "Our list of phases has no other structure of this formula, so none was compared.", "r²SCAN can give a metal moments that are too large, or that the real one lacks, and can choose the wrong order."], "structure": {"cell": {"a": 5.364, "c": 25.816}, "sites": [["Ca", "3a", 0, 0, 0], ["Ca", "6c", 0, 0, 0.1405], ["Ni", "3b", 0, 0, 0.5], ["Pd", "18h", 0.1666, 0.8334, 0.2461], ["Pt", "6c", 0, 0, 0.3325]], "relaxed_in": "r²SCAN", "before_relaxation": {"source": "a calculated one from the Open Quantum Materials Database", "space_group": "R-3m", "cell": {"a": 5.417, "c": 25.883}, "sites": [["Ca", "3a", 0, 0, 0], ["Ca", "6c", 0, 0, 0.1407], ["Ni", "3b", 0, 0, 0.5], ["Pd", "18h", 0.1666, 0.8334, 0.2463], ["Pt", "6c", 0, 0, 0.3323]]}}, "values": {"formation_energy_eV_per_atom": -0.534, "energy_above_hull_meV_per_atom": 108, "cohesive_energy_eV_per_atom": 4.44, "band_gap_eV": 0.0, "states_at_fermi_level_per_eV_per_atom": 0.64, "unenhanced_sommerfeld_coefficient_mJ_per_K2_per_mol_of_atoms": 1.51, "density_g_per_cm3": 9.35, "volume_Å3_per_atom": 17.87, "magnetic_order": "antiferromagnetic", "kind_of_order_is_decided_in_this_method": true, "net_moment_μB_per_formula_unit": 0.0, "formation_energy_with_spin_orbit_eV_per_atom": -0.524, "band_gap_with_spin_orbit_eV": 0.0, "states_at_fermi_level_with_spin_orbit_per_eV_per_atom": 0.64, "dimensions_of_bonding": 3, "is_polar": false, "nearest_neighbours_Å": {"Ni–Pd": 2.57, "Pd–Pt": 2.72, "Ca–Pd": 3.01, "Ca–Pt": 3.1}, "neighbours": {"Ca1": "6 Pt at 3.10 Å, 12 Pd at 3.50 Å and 2 Ca at 3.63 Å", "Ca2": "9 Pd (6 at 3.01 and 3 at 3.13 Å), 3 Ni at 3.17 Å and 4 Ca (3 at 3.38 and 1 at 3.63 Å)", "Ni": "6 Pd at 2.57 Å and 6 Ca at 3.17 Å [icosahedron]", "Pd": "1 Ni at 2.57 Å, 4 Pd at 2.68 Å, 2 Pt at 2.72 and 2.75 Å and 5 Ca (2 at 3.01, 1 at 3.13 and 2 at 3.50 Å) [icosahedron]", "Pt": "6 Pd (3 at 2.72 and 3 at 2.75 Å), 3 Ca at 3.10 Å and 3 Pt at 3.10 Å"}, "lowest_mixture_of_other_formulas": [{"formula": "Ca3Pd8Pt", "space_group": "R-3m", "share_of_atoms": 0.667, "formation_energy_eV_per_atom": -0.614, "structure_is_from": "OQMD"}, {"formula": "Ca2PdPt3", "space_group": "R-3m", "share_of_atoms": 0.167, "formation_energy_eV_per_atom": -0.953, "structure_is_by_analogy": true}, {"formula": "CaPdPt", "space_group": "Imma", "share_of_atoms": 0.083, "formation_energy_eV_per_atom": -0.879, "structure_is_from": "OQMD"}, {"formula": "Ni", "share_of_atoms": 0.083}], "energy_above_that_mixture_meV_per_atom": 108}, "notes_on_the_results": {"notes": ["The formation energy is relative to fcc Ca, ferromagnetic fcc Ni, fcc Pd (ferromagnetic in r²SCAN, unlike the real metal; the moments lower that metal by about 10 meV per Pd atom) and fcc Pt."]}, "run_times": {"relaxation_and_ground_state": ["The learned potential PET-OMat, first guess at the structure, which DFT may not use (12 atoms): 10 s on 4 vCPUs (AMD EPYC).", "r²SCAN single point, 4 runs (12 atoms): from 10 s (49 k-points, spin-polarised) to 52 s (196 k-points, spin-polarised, light settings) on 4 vCPUs, summing to 95 s.", "r²SCAN single point, 6 runs (spin-polarised): from 22 s (24 atoms, 98 k-points, light settings) to 59 s (24 atoms, 256 k-points) on 16 vCPUs (Intel Xeon), summing to 4.0 min.", "r²SCAN relaxation (12 atoms, 196 k-points, spin-polarised, 5 steps): 19 s on 16 vCPUs (Intel Xeon).", "r²SCAN single point with band energies (24 atoms, 256 k-points, bands at 88 k-points, spin-polarised): 2.3 min on 16 vCPUs (Intel Xeon).", "r²SCAN single point with density of states (24 atoms, 64 k-points, 512-point k-mesh for the density of states, spin-polarised): 31 s on 16 vCPUs (Intel Xeon).", "r²SCAN+SOC single point with density of states (24 atoms, 64 k-points, 512-point k-mesh for the density of states): 3.2 min on 16 vCPUs (Intel Xeon).", "Together these used 2.9 vCPU-hours."]}}